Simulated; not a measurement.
{"formula": "Cs3HgF6", "space_group": "P2_1/c", "property": "effective masses", "method": {"name": "r²SCAN without spin–orbit coupling or phonons, as the bare bands' conductivity masses, averaged over each edge's carriers at 300 K", "program": "The DFT code and BoltzTraP2 26.3.1"}, "notes": ["A carrier's mass is the harmonic mean over directions.", "The distance to the next band is the least at one k-point, among the states within 0.1 eV of the edge.", "Spin–orbit coupling on its heavy atoms can change the masses markedly.", "The moments are held in their order, which a real crystal may have lost at 300 K. Another order, even of nearly the same energy, can halve or double a heavy mass.", "Values are capped at 50 mₑ. A heavier mass is only rough, and the interpolation's noise can make it far too light.", "The remaining notes are on the crystal's structure and ground state.", "r²SCAN can choose the wrong magnetic order, or give one to a crystal that really has none."], "caution": "Some of these results are doubtful; see the notes after them.", "structure": {"cell": {"a": 6.963, "b": 7.061, "c": 11.722, "beta": 125.43}, "sites": [["Cs", "2a", 0, 0, 0], ["Cs", "4e", 0.2694, 0.0318, 0.7517], ["Hg", "2d", 0.5, 0, 0.5], ["F", "4e", 0.2027, 0.0469, 0.2959], ["F", "4e", 0.3026, 0.6906, 0.0339], ["F", "4e", 0.3759, 0.2501, 0.0756]], "relaxed_in": "r²SCAN", "starting_structure": "a calculated one from the Alexandria database"}, "values": {"electron_mass_mₑ": "over 50", "electron_masses_by_direction_mₑ": {"at 11° from c": "over 50", "along b": "over 50", "at 11° from the normal to the bc plane": "over 50"}, "electron_density_of_states_mass_mₑ": 26, "effective_density_of_conduction_states_at_300_K_per_cm3": 3.2e+21, "distance_to_the_next_conduction_band_of_its_spin_eV": 0.0, "hole_mass_mₑ": 9.9, "hole_masses_by_direction_mₑ": {"along b": 6.6, "along a": 7.2, "normal to the ab plane": "over 50"}, "hole_density_of_states_mass_mₑ": 10, "effective_density_of_valence_states_at_300_K_per_cm3": 8.3e+20, "distance_to_the_next_valence_band_of_its_spin_eV": 0.0}, "ground_state": {"method": "r²SCAN", "program": "dft", "energy_above_hull_meV_per_atom": 14, "magnetic_order": "antiferromagnetic"}, "notes_on_the_results": {"notes": ["Electrons: 460 mₑ at 11° from c, 490 along b and 720 at 11° from the normal to the bc plane, with a harmonic mean of 540. Their density-of-states mass, with all bands and valleys, is 25.6 mₑ. At the edge's own wavevector, the next band of its spin lies 0.01 eV higher. Among the states within 0.1 eV of the edge, that vertical distance falls to zero.", "Holes: 6.59 mₑ along b, 7.22 along a and 79 normal to the ab plane, with a harmonic mean of 9.91. Their density-of-states mass, with all bands and valleys, is 10.3 mₑ. At the edge's own wavevector, the next band of its spin lies 0.04 eV lower. Among the states within 0.1 eV of the edge, that vertical distance falls to zero.", "The gap of these bands, 0.37 eV, is well under HSE06's, 1.53, so their edges may be other states than the real ones, or have other shapes.", "The magnetic cell is twice as large as the crystal's primitive cell. That folds the bands, so the next band can be the same one, brought from another wavevector.", "The remaining notes are on the crystal's structure and ground state.", "The ground state's band edges weren't searched for again with spin–orbit coupling, so its gap with that may be too wide.", "In r²SCAN, a gap as narrow as this crystal's is often half the real one, or less."], "on_the_method": {"known_error": "We have no test on magnets or on bands as narrow as its electrons' and holes', whose masses depend strongly on the functional, and whose real carriers often hop as small polarons."}}, "run_times": {"this_property": ["r²SCAN single point with band energies, 8 runs (40 atoms, 50 k-points, spin-polarised): from 37 s (bands at 20 k-points) to 3.6 min (bands at 160 k-points) on 16 vCPUs, summing to 17 min.", "BoltzTraP2, band interpolation and Boltzmann transport (40 atoms, 12 bands, 228 irreducible k-points): 5 s on 4 vCPUs (AMD EPYC).", "Together these used 4.6 vCPU-hours."]}}